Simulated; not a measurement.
{"formula": "C12H14N2OS", "space_group": "P-1", "property": "spin–orbit splittings at the band edges", "method": {"name": "r²SCAN with spin–orbit coupling", "program": "dft", "known_error": "In our tests on 11 semiconductors with no atom heavier than tellurium, r²SCAN's split-off energies were typically 5% under the measured ones (in Carrier and Wei, arXiv:cond-mat/0403409), while its gaps are usually too narrow, and its spin splittings have had only one test against measurement (Sakano et al., arXiv:1205.3005)."}, "notes": ["The bands, and so the gap, were made self-consistent with spin–orbit coupling, with no atom moved.", "The crystal has an inversion, which with time reversal keeps every level twofold, so no band's spins are split.", "Coordinates of k are in the reciprocal axes of the conventional cell.", "The remaining notes are on the crystal's structure and ground state.", "In a crystal of molecules, the gap in r²SCAN+rVV10 was typically 35 to 45% narrower than by G₀W₀ in our tests."], "values": {"r²SCAN_gap_without_the_coupling_eV": 3.32, "r²SCAN_gap_with_the_coupling_eV": 3.32, "valence_top_at": "near k = (0.35, 0.08, −0.1)", "conduction_bottom_at": "near k = (0.42, −0.38, 0)", "valence_spin_splitting_meV": 0, "valence_spin_splitting_coefficient_α_eV_Å": 0, "conduction_spin_splitting_meV": 0, "conduction_spin_splitting_coefficient_α_eV_Å": 0}, "structure": {"cell": {"a": 7.263, "b": 8.921, "c": 9.35, "alpha": 111.36, "beta": 88.86, "gamma": 101.46}, "sites": [["C", "2i", 0.0343, 0.322, 0.0498], ["C", "2i", 0.068, 0.7964, 0.1007], ["C", "2i", 0.2309, 0.3958, 0.026], ["C", "2i", 0.2351, 0.3475, 0.5112], ["C", "2i", 0.2652, 0.9008, 0.4768], ["C", "2i", 0.2574, 0.6306, 0.5049], ["C", "2i", 0.2822, 0.1265, 0.8454], ["C", "2i", 0.2861, 0.5314, 0.5847], ["C", "2i", 0.2992, 0.8024, 0.5703], ["C", "2i", 0.367, 0.6092, 0.7344], ["C", "2i", 0.3722, 0.8771, 0.7238], ["C", "2i", 0.4106, 0.7794, 0.8026], ["H", "2i", 0.0392, 0.5779, 0.8954], ["H", "2i", 0.0399, 0.2588, 0.1301], ["H", "2i", 0.075, 0.735, 0.1815], ["H", "2i", 0.103, 0.3076, 0.4416], ["H", "2i", 0.1147, 0.8965, 0.4626], ["H", "2i", 0.2123, 0.8487, 0.0842], ["H", "2i", 0.1998, 0.573, 0.3865], ["H", "2i", 0.2193, 0.2912, 0.5981], ["H", "2i", 0.3183, 0.852, 0.3625], ["H", "2i", 0.3344, 1.0297, 0.5303], ["H", "2i", 0.3437, 0.2984, 0.4361], ["H", "2i", 0.3958, 0.5353, 0.798], ["H", "2i", 0.4697, 0.3489, 0.9159], ["H", "2i", 0.4709, 0.8397, 0.9198], ["O", "2i", 0.3021, 0.5418, 0.0963], ["N", "2i", 0.3309, 0.2963, 0.9224], ["N", "2i", 0.4159, 0.049, 0.8022], ["S", "2i", 0.0431, 0.0296, 0.8115]], "relaxed_in": "r²SCAN+rVV10", "starting_structure": "a measured one from the Crystallography Open Database"}, "ground_state": {"method": "r²SCAN+rVV10", "program": "dft", "energy_above_hull_meV_per_atom": 157, "magnetic_order": "none"}, "notes_on_the_results": {"notes": ["Without the coupling, neither edge is a threefold level that lies clear of the other bands, so no split-off energy is given.", "The remaining notes are on the crystal's structure and ground state.", "Its volume ends 8% smaller and its cell's c ends 7% shorter than in the measured structure from which it began. The calculation leaves out thermal and zero-point expansion."]}, "run_times": {"this_property": ["r²SCAN single point, 2 runs (60 atoms): 9 s (24 k-points) and 18 s (80 k-points) on 16 vCPUs (AMD EPYC).", "r²SCAN single point with band energies, 3 runs (60 atoms, 24 k-points): from 11 s (bands at 15 k-points) to 23 s (bands at 78 k-points) on 16 vCPUs (AMD EPYC), summing to 51 s.", "r²SCAN+SOC single point with band energies (60 atoms, 24 k-points, with a search for the band edges over many further k-points): 25 s on 16 vCPUs (AMD EPYC).", "Together these used 27 vCPU-minutes."]}}